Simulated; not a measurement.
{"formula": "MgSnSb2", "space_group": "I-42d", "property": "point defect", "of": {"defect": "Nb on Sn's site"}, "method": {"name": "DD-RSH-CAM supercell at one k-point, with the atoms held where r²SCAN+rVV10 left them after a search in PBEsol, and corrected for its size", "program": "Our DFT code for the hybrid's energies, with VASP 6.6.1 for the search and the defect's orbitals, our DFT code for the band gap and the permittivities, and pydefect 0.10.1 for the correction", "known_error": "Seventeen donors' levels were 0.19 eV from measured ones on average, but the six deeper than 0.1 eV were 0.4 off and the worst 1.7. Those checks against measurement, and any on this hybrid's levels in the notes, took its energies from VASP, and weren't repeated with our DFT code's, which are used here."}, "notes": ["Charges from +1 to −3 were calculated, in a supercell of 48 atoms whose images lie 12.2 Å apart. There, at one mean-value k-point, away from Γ, VASP relaxed 19 defect structures with PBEsol, and then, with r²SCAN+rVV10, the best at each charge that the defect held. A relaxation stops, often at its first step in the second functional, once it is predicted to gain under 4 meV more in the first or 8 meV in the second, and that gain is counted. One that runs out of steps may have up to 50 meV left. The size correction (after Kumagai and Oba) uses a static permittivity of 13.3 to 14.1 by axis.", "Where Nb has a partly filled d or f shell, its levels are less sure, since its structures and spins come from semilocal functionals, and a hybrid too can misplace such a shell.", "Each charge's spin was chosen at a k-point that splits degenerate levels, and in PBEsol unless another came close there, so a higher one may be the true one. Only the nearest neighbours are listed, so longer bonds may be left out.", "The remaining notes are on the crystal's structure and ground state.", "Without spin–orbit coupling, a narrow gap in r²SCAN+rVV10 of a compound of Sb, Te, Hg or Tl can be too wide as well as too narrow.", "With spin–orbit coupling a gap in r²SCAN+rVV10 is usually too narrow, so it needn't be nearer the real one than the gap without."], "caution": "Some of these results are doubtful; see the notes after them.", "structure": {"cell": {"a": 6.538, "c": 12.842}, "sites": [["Mg", "4a", 0, 0, 0], ["Sn", "4b", 0, 0, 0.5], ["Sb", "8d", 0.249, 0.25, 0.125]], "relaxed_in": "r²SCAN+rVV10", "starting_structure": "a calculated one, made by putting other elements into a structure from the Materials Project or the Crystallography Open Database and relaxing it with the learned potential PET-OMat"}, "values": {"host_band_gap_eV": 1.12, "stable_charges": [1, 0, -1], "transition_levels": [{"charges": "+1/0", "above_valence_band_eV": 0.08, "below_conduction_band_eV": 1.04}, {"charges": "0/-1", "above_valence_band_eV": 0.65, "below_conduction_band_eV": 0.47}]}, "ground_state": {"method": "r²SCAN+rVV10", "program": "our DFT code", "energy_above_hull_meV_per_atom": 22, "magnetic_order": "none"}, "notes_on_the_results": {"notes": ["VASP then ran DD-RSH-CAM on four of the defect's structures and on the perfect cell, with the atoms held. Those are the states that were stable in r²SCAN or might become so, with any other spin that lay lowest in PBEsol but that neither of the two could hold, and the hybrid hasn't tested any other charge. The valence-band top is the perfect cell's highest level, moved by r²SCAN's step from its k-point to the true top, and the gap of 1.1 eV is DD-RSH-CAM's by our DFT code. These values leave out spin–orbit coupling, which narrows the ground state's gap by 0.18 eV. DD-RSH-CAM's share of exact exchange falls from 100% at short range to 8% at long range, which is the inverse of the crystal's electronic permittivity, and is half way between at 0.4 Å. Our DFT code then ran each of VASP's DD-RSH-CAM supercells again, with its own PAW files, starting from VASP's spins, and sought no other spin. The hybrid's energies and forces, the potentials for its size corrections and the perfect cell's levels are all our DFT code's. VASP's runs give only the shapes and heights of the defect's orbitals, which decide whether a state counts, and the atoms' shares of the spin.", "As the Fermi level rises through the gap, the defect's charge goes from +1 to 0, then −1. (+1/0) lies 0.08 eV above the valence-band top and 1.04 eV below the conduction-band bottom. (0/−1) lies 0.65 eV above the valence-band top and 0.47 eV below the conduction-band bottom.", "Counting from the valence-band top, the study from r²SCAN+rVV10's energies, in HSE06's gap of 1.0 eV, has (+1/0) at 0.18 eV; (0/−1) at 0.70 eV. That puts (+1/0) 0.85 eV and (0/−1) 0.33 eV below HSE06's conduction-band bottom.", "At a charge of +1, it has 4 Sb at 2.68 to 2.71 Å, where Sn had 4 Sb at 2.82 Å. At a charge of 0, with one unpaired electron and 77% of the atoms' spin on one Nb, it has 4 Sb at 2.72 Å, where Sn had 4 Sb at 2.82 Å. At a charge of −1, with two unpaired electrons and 83% of the atoms' spin on one Nb, it has 4 Sb at 2.74 Å, where Sn had 4 Sb at 2.82 Å.", "The level (+1/0) lies so near the valence-band top that the charge +1 may not be stable."]}, "run_times": {"this_property": ["Our DFT code, r²SCAN DFPT permittivity and Born charges with their ground state (8 atoms, 75 k-points, further k-points of its own for the field's response): 1.8 min on 4 vCPUs (Intel Xeon 6975P-C).", "Our DFT code, RPA@r²SCAN dielectric matrix at one q-point with its ground state (8 atoms, 4 k-points, 1,145 empty bands, 150 eV screening cutoff): 41 s on 16 vCPUs (Intel Xeon).", "Our DFT code, DD-RSH-CAM single point (8 atoms, 75 k-points): 77 s on 16 vCPUs (Intel Xeon).", "Our DFT code, DD-RSH-CAM's screened stand-in single point with band energies (8 atoms, 75 k-points, bands at 2 k-points): 1.9 min on 16 vCPUs (Intel Xeon).", "Our DFT code, r²SCAN single point, 2 runs (8 atoms): 6 s (32 k-points) and 10 s (147 k-points) on 4 vCPUs.", "Our DFT code, r²SCAN single point with band energies, 3 runs (8 atoms, 75 k-points): from 5 s (bands at 4 k-points) to 23 s (bands at 61 k-points) on 4 vCPUs, summing to 37 s.", "Our DFT code, HSE06 single point with band energies (8 atoms, 75 k-points, bands at 2 k-points): 45 s on 16 vCPUs (AMD EPYC).", "Our DFT code, r²SCAN DFPT Γ-point phonons, permittivity and Born charges with their ground state (8 atoms, 75 k-points, further k-points of its own for the field's response): 1.9 min on 4 vCPUs (AMD EPYC 9R45).", "pydefect, finite-size charge corrections, 28 runs: 2 to 4 s each on 4 vCPUs, summing to 67 s.", "Our DFT code, DD-RSH-CAM single point of a supercell, 5 runs (48 atoms, 1 k-point): from 3.7 min to 14 min (spin-polarised) on 4 vCPUs (Intel Xeon), summing to 47 min.", "Its runs, timed or not, include those on the perfect crystal, and the semilocal search for the defect's structures."]}}